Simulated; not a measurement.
{"property": "core-level binding energies and their shifts (XPS)", "surface": "β-Si₃N₄(0001) with 6.0 NH₂ and 6.0 NH per nm²", "species": "What this step leaves on the surface.", "step": "Ligand's removal by a hydrogen atom, on β-Si₃N₄(0001) with 6.0 NH₂ and 6.0 NH per nm²: first SiH(NMe₂)₃ binds at N–H and loses NMe₂ as HNMe₂; and in this step an H atom takes the grafted group's NMe₂, as HNMe₂", "equation": "N–SiH(NMe₂)₂* + H → N–SiH(NMe₂)* + HNMe₂", "notation": "A star marks what is bound to the surface. The atoms before a grafted atom count the surface's hydrogens that its ligands have taken, and it may be bonded to more. NMe₂ is dimethylamido.", "molecules": ["SiH(NMe₂)₃, tris(dimethylamino)silane (3DMAS)", "H, hydrogen atom", "HNMe₂, dimethylamine"], "structure_from": "r²SCAN+rVV10 in our DFT code relaxed it, after a search with a learned potential. In that functional the step's energy is +0.03 eV, where a negative one is downhill. That doesn't show that the step occurs, and the product may have lower forms.", "series": ["Core levels after a step on several surfaces: first SiH(NMe₂)₃ binds at X–H and loses NMe₂ as HNMe₂; and in this step an H atom takes the grafted group's NMe₂, as HNMe₂, changing the surface", "Core levels after a step on β-Si₃N₄(0001) with 6.0 NH₂ and 6.0 NH per nm²: first SiHL₃ binds at N–H and loses L as HL; and in this step an H atom takes the grafted group's L, as HL, changing the ligand L"], "slab": "The slab was cut from the bulk crystal, with five atomic planes. Its lowest layers are held at the bulk's places, and their cut bonds are capped with H. Its top was annealed with the learned potential PET-MAD-S 1.6, and r²SCAN+rVV10 then chose among several forms. Here its cell has 46 Si, 70 N, 51 H and 2 C in all, on 1.50 nm², which makes 0.67 of the added species per nm². The crystal's own narrow channels run straight through the slab, to its held back.", "definition": "A binding energy is the energy that takes one electron out of that atom's core shell, with the other electrons relaxed and the nuclei held, as in the main line of an X-ray photoelectron spectrum (XPS). It counts from the clean face's vacuum level, with the substrate's own lines held where they are on the clean face, as spectra are aligned in practice. A measured spectrum counts from the sample's Fermi level, and so lies several eV lower, so it's the distances between the lines here, the substrate's included, that compare with one. A shift is this line less the other, so that a positive one is a higher binding energy. Its initial-state part is the change in the depth of the shell's Kohn–Sham level without a hole, and its final-state part is the rest, which is negative where the hole is better screened. Satellites, multiplets and vibrations are left out.", "method": "Plane-wave PAW DFT in VASP 6.6.1, in r²SCAN, HSE06 and PBEsol, all on that one structure, with a cutoff of 450 eV, real-space projectors, Gaussian smearing of 0.05 eV, the Γ point, and the Coulomb kernel cut off across the vacuum. The PAW files are Si_GW, N_GW, H and C. Each energy is the difference of two self-consistent total energies, with and without the hole (ΔSCF). The hole is spherical and has no spin, and the rest of the core is frozen. The runs are spin-polarised, with the total moment held at 1 μB. The electron leaves the slab. Our own classical correction turns the thin slab, with a hole in every cell, into a thick solid with one hole. It treats the hole as a charge in a layered dielectric (after Komsa and Pasquarello, Phys. Rev. Lett. 110, 095505, 2013), whose permittivity is the slab's own answer to a field in r²SCAN. With a hole the bands' fillings are held, with few or no empty bands, so VASP's warnings of too few bands and of their order are expected. The energy is minimised until a step gains under 3 meV, or for at most 21 steps (twice, if those still gain over 30), in PBEsol from the ground state's orbitals, and then in each other functional from the last one's. That aims at the state which grows out of the ground state, though where the hole pulls an empty level down, electrons can drift into it. Charges are Bader's, from critic2, and count the hole's own. They're only a rough guide to a shift, since a hole makes its atom's basin swell, and the border between two atoms of one element moves easily. So a species' gain of Bader electrons overstates what the hole draws from the slab, most of all where its atom is bonded to the surface. A bond here is a distance within about 0.4 Å of the sum of two covalent radii. For H that is 0.3 Å, so a line's fragment may be named without an H that bridges to the surface.", "scale": "The calculation gives only differences, so each functional is made to match one measured line of each element, which no shift depends on: Si 2p3/2 at 107.1 eV in SiH4 gas (our estimate from the 107.3 eV that Ozaki et al., 2016 give for Si 2p, which we take for the doublet's centre); N 1s at 405.52 eV in NH3 gas (as given by Jana and Herbert, 2023); C 1s at 290.84 eV in CH4 gas (as given by Wang and Chong, 2025).", "known_errors": "Our lab check was on OH, water and small molecules on oxides, half of them on TiO₂. r²SCAN missed 14 measured shifts between two lines of one element in one sample by 0.30 eV on average, or 11% of their mean size (HSE06 by 0.31 eV and PBEsol by 0.29 eV), and by 1.1 at most, and had the right sign in 14 of the 14 of 0.2 eV or more. It missed 4 distances between lines of unlike elements by 0.34 eV on average, or 0.16% (HSE06 by 0.26 eV and PBEsol by 0.53 eV), and by 0.5 at most. That met our own marks. It had no case like this one, with such a species on this sort of substrate, so these values' errors may be larger. On the molecules by which we chose the PAW files, r²SCAN's shifts differed on average from those of all-electron PySCF, whose whole core relaxes, by 0.18 eV for Si (7%; 6 molecules; 0.11 eV in the final-state part alone), 0.04 eV for N (1%; 8 molecules; 0.02 eV in the final-state part alone) and 0.05 eV for C (1%; 10 molecules; 0.03 eV in the final-state part alone). In tests on a few insulators and semiconductors, a line moved by 0.03 eV on average and 0.16 at most with the holes twice as far apart, at the same coverage (21 holes, in PBEsol); by 0.03 eV on average and 0.10 at most with a thicker slab (9 holes, in PBEsol); by 0.01 eV on average and 0.08 at most with a finer k-mesh (15 holes, in PBEsol); by 0.03 eV on average and 0.13 at most with a cutoff of 600 eV and exact projectors (9 holes, in r²SCAN). Between our thin slabs of one compound, the distance of the substrate's own lines from each other varies by up to about 0.4 eV (0.7 in SrTiO₃). No shift of a surface species from a free molecule was checked against measurements, and such a one also has the error of the face's vacuum level. The lines are for this coverage, and include the field of the species in the other cells. In three PBEsol tests outside metals, a quarter of the coverage moved a line by 0.14 to 0.37 eV, or 14 to 27% of the species' change to the vacuum level. A line also depends on its structure: bonds 0.02 Å shorter moved one molecule's Hf 4f by 0.22 eV.", "substrate": {"about": "Its own lines are of a hole on one atom near the clean slab's middle, which is only 4 Å under its outermost atoms, moved by their initial-state shifts to the mean of that element's atoms there.", "binding_energy_eV": {"Si 2p3/2": {"r²SCAN": 104.67, "HSE06": 104.68, "PBEsol": 104.55}, "N 1s": {"r²SCAN": 400.42, "HSE06": 400.44, "PBEsol": 400.55}}, "standard_deviation_of_those_atoms'_levels_in_r²SCAN_eV": {"Si": 0.05, "N": 0.1}, "electronic_permittivity_in_the_slab's_middle_in_r²SCAN": 4.1, "change_of_the_vacuum_level_from_the_clean_face's_in_r²SCAN_eV": 0.16}, "lines": [{"line": "Si 2p3/2", "atom": "Si1", "which_is": "Si in C2H7NSi, bonded to H and N, and to N of the surface", "atoms_like_it_with_itself": 1, "bond_lengths_ang": {"H": [1.5], "N": [1.74], "surface N": [1.71]}, "height_over_the_clean_face's_outermost_heavy_atom_ang": 1.6, "binding_energy_eV": {"r²SCAN": 104.68, "HSE06": 104.78, "PBEsol": 104.59}, "shifts": [{"from": "the substrate's own line", "eV": {"r²SCAN": 0.01, "HSE06": 0.1, "PBEsol": 0.04}, "initial-state_part_in_r²SCAN_eV": -0.02, "final-state_part_in_r²SCAN_eV": 0.03}, {"from": "free SiH(NMe2)3's Si bonded to H and 3 N", "eV": {"r²SCAN": -1.48, "HSE06": -1.43, "PBEsol": -1.5}, "initial-state_part_in_r²SCAN_eV": -0.16, "final-state_part_in_r²SCAN_eV": -1.32}], "in_r²SCAN": {"bader_charge_without_and_with_the_hole_e": [2.13, 1.89], "species'_gain_of_bader_electrons_with_the_hole": 0.44, "moment_without_and_with_the_hole_muB": [0.23, 0.19], "correction_for_the_hole's_images_already_included_eV": 2.33}}, {"line": "N 1s", "atom": "N2", "which_is": "N in C2H7NSi, bonded to 2 C and Si", "atoms_like_it_with_itself": 1, "bond_lengths_ang": {"C": [1.45, 1.45], "Si": [1.74]}, "height_over_the_clean_face's_outermost_heavy_atom_ang": 2.5, "binding_energy_eV": {"r²SCAN": 402.75, "HSE06": 402.78, "PBEsol": 402.88}, "shifts": [{"from": "the substrate's own line", "eV": {"r²SCAN": 2.33, "HSE06": 2.34, "PBEsol": 2.33}, "initial-state_part_in_r²SCAN_eV": 1.77, "final-state_part_in_r²SCAN_eV": 0.56}, {"from": "free SiH(NMe2)3's N bonded to 2 C and Si", "eV": {"r²SCAN": -1.0, "HSE06": -1.01, "PBEsol": -1.03}, "initial-state_part_in_r²SCAN_eV": 0.13, "final-state_part_in_r²SCAN_eV": -1.13}], "in_r²SCAN": {"bader_charge_without_and_with_the_hole_e": [-1.51, -1.34], "species'_gain_of_bader_electrons_with_the_hole": 0.15, "moment_without_and_with_the_hole_muB": [0.12, 0.05], "correction_for_the_hole's_images_already_included_eV": 2.47}}, {"line": "C 1s", "atom": "C3", "which_is": "C in C2H7NSi, bonded to 3 H and N", "atoms_like_it_with_itself": 2, "bond_lengths_ang": {"H": [1.09, 1.1, 1.1], "N": [1.45]}, "height_over_the_clean_face's_outermost_heavy_atom_ang": 2.5, "binding_energy_eV": {"r²SCAN": 290.07, "HSE06": 290.08, "PBEsol": 290.02}, "shifts": [{"from": "free SiH(NMe2)3's C bonded to 3 H and N", "eV": {"r²SCAN": -1.06, "HSE06": -1.06, "PBEsol": -1.09}, "initial-state_part_in_r²SCAN_eV": -0.11, "final-state_part_in_r²SCAN_eV": -0.95}], "in_r²SCAN": {"bader_charge_without_and_with_the_hole_e": [0.37, -0.75], "species'_gain_of_bader_electrons_with_the_hole": 0.11, "correction_for_the_hole's_images_already_included_eV": 2.47}}, {"line": "N 1s", "atom": "N4", "which_is": "surface N bonded to H and Si, and to Si of the species", "atoms_like_it_with_itself": 1, "bond_lengths_ang": {"H": [1.02], "Si": [1.73], "species Si": [1.71]}, "hydrogen_bonds": ["accepted from N, 2.38 Å from the H", "donated to N, 1.97 Å from the H"], "height_over_the_clean_face's_outermost_heavy_atom_ang": 0.0, "binding_energy_eV": {"r²SCAN": 401.32, "HSE06": 401.34, "PBEsol": 401.4}, "shifts": [{"from": "the substrate's own line", "eV": {"r²SCAN": 0.9, "HSE06": 0.9, "PBEsol": 0.85}, "initial-state_part_in_r²SCAN_eV": 0.61, "final-state_part_in_r²SCAN_eV": 0.29}], "in_r²SCAN": {"bader_charge_without_and_with_the_hole_e": [-2.02, -1.62], "correction_for_the_hole's_images_already_included_eV": 2.19}}], "agreement_of_the_functionals": {"shifts_whose_sign_they_agree_on": 5, "shifts_whose_sign_they_disagree_on": 0, "other_shifts_within_0.1_eV_of_zero_in_one_or_more": 1, "their_mean_span": "0.05 eV, or 4% of the shifts' mean size"}, "clean_face's_top_atoms'_binding_energies_in_r²SCAN_eV": ["N bonded to 2 H and Si, 0.0 Å deep: 402.16", "Si bonded to 4 N, 1.4 Å deep: 104.83", "N bonded to H and 2 Si, 1.5 Å deep: 400.95", "N bonded to 3 Si, 1.2 Å deep: 400.59", "Si bonded to 4 N, 2.9 Å deep: 104.71", "N bonded to 3 Si, 2.9 Å deep: 400.64"], "structure": {"about": "In Å, with z along the outward normal. The atoms with lines are numbered, and the rest of the species and the slab's nearest atoms follow.", "cell_ang": [[13.158, 0.0, 0.0], [-6.579, 11.395, 0.0], [0.0, 0.0, 24.0]], "atoms": ["Si1 0.00 0.00 0.00", "N2 -1.47 -0.31 0.88", "C3 -2.03 -1.64 0.91", "N4 -0.07 -0.55 -1.62", "H 0.13 1.49 0.05", "C -1.79 0.47 2.06", "H -1.79 -2.17 -0.01", "H -3.13 -1.59 0.98", "H -1.67 -2.23 1.76", "H -2.87 0.60 2.14", "H -1.33 1.46 2.00", "H -1.44 -0.01 2.99", "H -0.12 -1.56 -1.77", "Si -0.55 0.32 -3.04", "H 1.79 2.71 -0.79", "H -1.45 2.86 -0.79", "H -2.64 -3.70 -1.53", "H 2.13 -0.08 -2.42", "H -4.80 -1.06 -0.79", "H -1.46 -4.62 -0.78", "H -3.36 -0.55 -1.46", "N 0.11 1.90 -2.90", "N -1.94 -4.42 -1.64", "N -2.24 0.52 -3.12", "N 0.12 -2.99 -3.11", "N -0.13 -0.53 -4.50", "H 0.92 -3.12 -2.49", "N -4.33 -0.76 -1.63", "N 2.25 3.02 -1.63", "N -1.93 3.18 -1.63", "N 2.48 0.55 -3.13", "H -2.59 1.19 -2.43", "Si 0.59 -2.10 -4.50", "Si 1.81 2.13 -3.04"]}, "run_times": ["the ground state of a slab in VASP, in PBEsol and then r²SCAN and then HSE06, with its answer to a field (169 atoms): 4,244 s on 16 vCPUs (Intel Xeon).", "a core hole of a slab in VASP, in PBEsol and then r²SCAN and then HSE06, 4 runs (169 atoms): 1,414 to 2,114 s each on 16 vCPUs (AMD EPYC, Intel Xeon)."]}